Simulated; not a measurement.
{"formula": "SrCa2O3", "space_group": "P-3m1", "property": "point defect", "of": {"defect": "N on O's site", "site": ["O", "1b", 0, 0, 0.5]}, "method": {"name": "HSE06 supercell at one k-point, with the atoms held where r²SCAN left them after a search in PBEsol, and corrected for its size, with a higher spin's energy counted from its closed shell's by a second code", "program": "VASP 6.6.1, with our DFT code for the band gap and the permittivities, our DFT code for the energy of a higher spin against its closed shell, and pydefect 0.10.1 for the correction", "known_error": "Only two deep acceptors' levels were checked, which were 0.06 and 0.13 eV deeper than measured. None of those checks against measurement had a state whose energy was counted from its closed shell's by a second code, as one is here."}, "notes": ["The remaining notes are on the crystal's structure and ground state.", "The gap in r²SCAN is typically 20 to 30% too narrow, by our tests."], "caution": "Some of these results are doubtful; see the notes after them.", "values": {"host_band_gap_eV": 5.0, "stable_charges": null, "transition_levels": [{"charges": "+3/+1", "above_valence_band_eV": null, "below_conduction_band_eV": null}, {"charges": "+1/0", "above_valence_band_eV": null, "below_conduction_band_eV": null}, {"charges": "0/-1", "above_valence_band_eV": 2.53, "below_conduction_band_eV": 2.47}]}, "structure": {"cell": {"a": 3.474, "c": 8.536}, "sites": [["Sr", "1a", 0, 0, 0], ["Ca", "2d", "1/3", "2/3", 0.3401], ["O", "1b", 0, 0, 0.5], ["O", "2d", "1/3", "2/3", 0.8198]], "relaxed_in": "r²SCAN", "starting_structure": "a calculated one from the Open Quantum Materials Database"}, "ground_state": {"method": "r²SCAN", "program": "our DFT code", "energy_above_hull_meV_per_atom": 25, "magnetic_order": "none"}, "notes_on_the_results": {"notes": ["Charges from +3 to −1 were calculated, in a supercell of 54 atoms whose images lie 10.4 Å apart. There, at one mean-value k-point, away from Γ, VASP relaxed 20 defect structures with PBEsol, and then, with r²SCAN, the best at each charge that the defect held. A relaxation stops, often at its first step in the second functional, once it is predicted to gain under 4 meV more in the first or 8 meV in the second, and that gain is counted. One that runs out of steps may have up to 50 meV left. The size correction (after Kumagai and Oba) uses a static permittivity of 15.2 to 15.3 by axis. Of two sites it is on the one that is lowest at a charge of −1, by 0.04 eV in PBEsol. Its other charges were started only there, and on another site its levels may differ.", "VASP then ran HSE06 on five of the defect's structures and on the perfect cell, with the atoms held. Those are the states that were stable in r²SCAN or might become so, and the hybrid hasn't tested any other charge. The valence-band top is the perfect cell's highest level, moved by r²SCAN's step from its k-point to the true top, and the gap of 5.0 eV is HSE06's by our DFT code.", "A charge between +3 and +1 may be stable too. (0/−1) lies 2.53 eV above the valence-band top and 2.47 eV below the conduction-band bottom.", "At a charge of −1, it has 6 Ca at 2.38 Å, where O had 6 Ca at 2.43 Å. At a charge of 0, with one unpaired electron and 86% of the atoms' spin on one N, it has 6 Ca at 2.46 Å, where O had 6 Ca at 2.43 Å. At a charge of +1, with two unpaired electrons and 83% of the atoms' spin on one N, it has 6 Ca at 2.54 Å, where O had 6 Ca at 2.43 Å. At a charge of +3, with two unpaired electrons and 82% of the atoms' spin on one N and one O, it has 1 O at 1.29 Å and 2 Ca at 2.25 Å, where O had 6 Ca at 2.43 Å (of which 4 Ca are now 2.88 to 3.85 Å away), and lies 1.5 Å off the site.", "Where a closed shell's last filled and first empty orbitals lay close in energy and were at least partly localised, our DFT code relaxed it in r²SCAN both without spin and as a triplet. For the charge of +3, where they lay 0.33 eV apart, the triplet was then relaxed in VASP too, and there it lies 0.69 eV lower than the closed shell, and so takes its place. Our DFT code then ran HSE06 on both spins, each held at its own structure in r²SCAN. The higher spin's energy is VASP's for the closed shell plus our DFT code's difference, and its atoms' spins are our DFT code's, by Hirshfeld's partition. In HSE06 the triplet at +3 is 0.83 eV lower than the closed shell, and takes its place. No state with opposed spins and no net moment was sought.", "At a charge of +3, HSE06 leaves a force of 1.0 eV/Å, net of any in the perfect cell, on an atom, so that state might gain up to some tenths of an eV by relaxing.", "Each charge's spin was chosen at a k-point that splits degenerate levels, and in PBEsol unless another came close there or a triplet was run as above, so a higher one may be the true one. Only the nearest neighbours are listed, so longer bonds may be left out.", "HSE06 often makes so wide a gap too narrow, by a few tenths of an eV or, in the widest, by over 2 eV, so levels may lie further from one edge or both than is given, and one just inside the true gap may be missed.", "With two or more holes, this defect may have a lower structure than the search found, since the atoms around it can then bond or move in more ways than were tried. So the values that this is likeliest to change aren't given, and the others are for the structures that were found."]}, "run_times": {"this_property": ["Our DFT code, r²SCAN single point (6 atoms, 144 k-points): 4 s on 4 vCPUs (AMD EPYC).", "Our DFT code, HSE06 single point with band energies (6 atoms, 81 k-points, bands at 1 k-point): 15 s on 16 vCPUs (AMD EPYC).", "Our DFT code, r²SCAN single point with band energies (6 atoms, 243 k-points, bands at 4 k-points): 5 s on 4 vCPUs (AMD EPYC).", "Our DFT code, r²SCAN DFPT Γ-point phonons, permittivity and Born charges with their ground state (6 atoms, 144 k-points, further k-points of its own for the field's response): 31 s on 4 vCPUs (AMD EPYC).", "pydefect, finite-size charge corrections, 29 runs: 1 to 3 s each on 4 vCPUs (AMD EPYC), summing to 61 s.", "Our DFT code, r²SCAN relaxation of a supercell's atoms, to compare its spins, 2 runs (54 atoms, 1 k-point): 35 s (2 steps) and 2.9 min (spin-polarised, 3 steps) on 4 vCPUs (Intel Xeon).", "Our DFT code, HSE06 single point of a supercell, to compare its spins, 2 runs (54 atoms, 1 k-point): 1.7 min (spin-polarised) and 2.5 min on 4 vCPUs (AMD EPYC).", "Its runs, timed or not, include those on the perfect crystal, and the semilocal search for the defect's structures."]}}